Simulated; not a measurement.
{"reaction": "In(acac) → In + acac", "what": "Loss of acac from (acetylacetonato)indium as a radical, in the gas", "ligands": {"acac": "acetylacetonato"}, "about": "Each species is calculated as one uncharged molecule in vacuum, in its lowest form found, whatever its form in a real solid, liquid or vapour. Molecules are chosen to fill series, and some have never been made.", "series": ["Loss of acac from M(acac) as a radical, in the gas", "Loss of X from InX as a radical, in the gas"], "method": {"program": "The DFT code, in Gaussian basis sets, with all electrons and scalar relativity (X2C).", "structures": "Shapes, conformers and spins were searched with the learned potential OrbMol-v2. The lowest few of each spin were then relaxed in PBE0-D3(BJ), which also gave the harmonic vibrations. That used x2c-TZVPPall on C and H, and the energies' basis on other atoms.", "energies": "Single points on those structures, each with a search for lower electronic states, in x2c-TZVPPall (quadruple zeta from K on) with added diffuse functions, and with no counterpoise correction. Open shells are unrestricted, and so is a singlet where that lowers it. Each species has the spin that is lowest in ωB97M-V, which is the main method. ωB97M(2) is a double hybrid.", "CCSD(T)": "On restricted Hartree–Fock orbitals, in x2c-TZVPPall, plus MP2's change on going to x2c-QZVPPall with added diffuse functions. Hf to Hg instead have cc-pwCVTZ-PP and cc-pwCVQZ-PP, with core potentials. The valence is correlated, with any shells just under it, and the rest is frozen. It isn't extrapolated to a complete basis.", "thermal_terms": "An ideal gas at 1 bar, of rigid rotors with PBE0-D3(BJ)'s unscaled harmonic vibrations. The entropy of modes under about 100 cm⁻¹ is damped by Grimme's formula. Only one conformer counts, so entropies and free energies of floppy molecules are rough. All the methods share these terms, and the spin–orbit shift.", "charges_and_bond_orders": "Intrinsic charges and spin populations come from the DFT code's own form of intrinsic atomic orbitals, and bond orders are Wiberg–Mayer indices in similar orbitals.", "spin_orbit_coupling": "Only degenerate radicals' first-order lowering is counted, from their PBE0 orbitals, or for a free atom from the DFT code's built-in PBE atom."}, "check_against_measurements": "This reaction counts as unchecked, as the check had too few cases like it. On 36 measured main-group bond enthalpies (nearly all to H, halogens or alkyls, and none of them to Ga or In), ωB97M-V is off by a mean of 10 kJ/mol (3.1%), and passes the marks that were set beforehand.", "check_of_the_search": "Of 139 random reactions that were searched again, with 2.5 times the effort and other random starts, 0 of 263 species and 2 of 32 saddles came out over 4 kJ/mol lower. The largest fall in a barrier was 41 kJ/mol (13%). The reaction enthalpies moved by a mean of 0.1 kJ/mol (0.04%). That leaves out 1 whose repeat hadn't ended.", "doubts": ["In has a degenerate ground state, whose spin–orbit lowering (about 19 kJ/mol to first order) is treated only roughly, and may be missed in part or wholly. Every method shares that error."], "products_less_reactants": {"enthalpy_at_298_K_kJ_per_mol": {"ωB97M-V": 372.4, "PBE0-D3(BJ)": 366.9, "r²SCAN-D4": 374.9, "ωB97M(2)": 379.2, "CCSD(T)": 371.7}, "agreement": "The 5 values agree on its sign. They span 12 kJ/mol, or 3% of ωB97M-V's.", "its_parts_kJ_per_mol": {"ωB97M-V electronic energy": 396.5, "spin–orbit shift": -18.9, "PBE0-D3(BJ) zero-point energy": -7.7, "heating to 298 K": 2.4}, "PBE0-D3(BJ)_entropy_at_298_K_J_per_mol_K": 141, "ωB97M-V_Gibbs_energy_at_1_bar_kJ_per_mol": {"298 K": 330, "500 K": 301, "700 K": 273}, "D3(BJ)_dispersion's_part_of_PBE0's_value_kJ_per_mol": 8.4}, "the_broken_bond_in_PBE0-D3(BJ)": {"ligand": "acac", "binds": "by 2 of its 2 possible donor atoms", "distances_Å": {"In–O": [2.236, 2.236]}, "sum_of_those_bonds'_orders": 0.85, "ligand's_intrinsic_charge_e": -0.51, "ligand's_Bader_charge_e": -0.76, "electronic_energy_to_part_the_unrelaxed_fragments_kJ_per_mol": 446, "their_relaxation_afterwards_kJ_per_mol": {"the rest": 0, "the ligand": -56}}, "ceilings_on_the_rate": {"method": "A rough ceiling, as no path was searched: the equilibrium constant, times the rate at which the two products would rejoin if every collision of hard spheres 5 Å across did so, and at most kT/h. A barrier to rejoining, a change of spin or the need to line up makes the real rate lower, perhaps by powers of ten. It's the forward rate alone, in the high-pressure limit, so a small molecule at a reactor's pressure can be far slower, and a surface far faster. The rates aren't checked against measurements, and an error of 10 kJ/mol changes one 8-fold at 300 °C. The methods share their entropies, whose error can be tenfold too, and isn't in the spread.", "200 °C": {"log10_of_the_rate_per_s": {"ωB97M-V": -24.0, "PBE0-D3(BJ)": -23.4, "r²SCAN-D4": -24.3, "ωB97M(2)": -24.7, "CCSD(T)": -23.9}, "spread_across_methods_in_powers_of_ten": 1.4, "in_ωB97M-V": {"set_by": "the products' parting", "ΔH_kJ_per_mol": 373, "log10_of_the_prefactor_of_exp(−ΔH/RT)_per_s": 17.2}}, "300 °C": {"log10_of_the_rate_per_s": {"ωB97M-V": -16.8, "PBE0-D3(BJ)": -16.3, "r²SCAN-D4": -17.1, "ωB97M(2)": -17.5, "CCSD(T)": -16.8}, "spread_across_methods_in_powers_of_ten": 1.1, "in_ωB97M-V": {"set_by": "the products' parting", "ΔH_kJ_per_mol": 373, "log10_of_the_prefactor_of_exp(−ΔH/RT)_per_s": 17.1}}, "400 °C": {"log10_of_the_rate_per_s": {"ωB97M-V": -11.8, "PBE0-D3(BJ)": -11.4, "r²SCAN-D4": -12.0, "ωB97M(2)": -12.3, "CCSD(T)": -11.8}, "spread_across_methods_in_powers_of_ten": 1.0, "in_ωB97M-V": {"set_by": "the products' parting", "ΔH_kJ_per_mol": 373, "log10_of_the_prefactor_of_exp(−ΔH/RT)_per_s": 17.1}}}, "species": [{"species": "In(acac)", "name": "(acetylacetonato)indium", "formula": "C5H7InO2", "spin": "singlet", "spins_tried": ["singlet", "triplet"], "starts_relaxed": {"by the learned potential": 30, "by DFT, until clearly higher": 2}, "in_PBE0-D3(BJ)": {"bonds_to_the_centre": [{"ligand": "acac", "count": 1, "binds": "by 2 of its 2 possible donor atoms", "distances_Å": {"In–O": [2.236, 2.236]}, "sum_of_those_bonds'_orders": 0.85, "ligand's_intrinsic_charge_e": -0.51}], "angles_degrees": {"O–In–O": [80]}, "centre's_charge_e": {"intrinsic": 0.51, "Bader": 0.76}, "dipole_moment_D": 1.73, "highest_filled_level_eV": -6.55, "orbital_gap_eV": 5.37, "zero_point_energy_kJ_per_mol": 293.3, "entropy_at_298_K_J_per_mol_K": 407, "strongest_harmonic_infrared_bands_[cm⁻¹,km/mol]": [[1438, 250], [1471, 86], [1493, 69], [1574, 444], [1649, 658]], "atoms_Å": "In 0.000 0.000 0.000; C 4.473 -0.646 -0.495; C 3.105 -0.115 -0.811; O 2.185 -0.474 -0.020; C 2.950 0.717 -1.926; C 1.752 1.295 -2.360; C 1.774 2.164 -3.584; O 0.620 1.156 -1.811; H 4.752 -0.334 0.513; H 4.438 -1.738 -0.493; H 5.230 -0.310 -1.201; H 3.837 0.932 -2.504; H 1.399 3.156 -3.322; H 1.089 1.750 -4.326; H 2.768 2.255 -4.018"}}, {"species": "In", "name": "indium atom", "formula": "In", "spin": "doublet", "⟨S²⟩_in_ωB97M-V": 0.753, "spins_tried": ["doublet", "quartet"], "in_PBE0-D3(BJ)": {"centre's_intrinsic_spin_population": 1.0, "dipole_moment_D": 0.0, "highest_filled_level_eV": -3.6, "orbital_gap_eV": 1.68, "zero_point_energy_kJ_per_mol": 0.0, "entropy_at_298_K_J_per_mol_K": 174, "atoms_Å": "In 0.000 0.000 0.000"}}, {"species": "acac", "name": "the neutral radical of the acetylacetonato ligand", "formula": "C5H7O2", "smiles": "CC(=O)C=C(C)[O]", "spin": "doublet", "⟨S²⟩_in_ωB97M-V": 0.77}], "run_times": ["search over shapes, conformers and spins, with the learned potential OrbMol-v2, 2 runs (14 to 15 atoms): 49 to 65 s each on 4 vCPUs (AMD EPYC).", "PBE0-D3(BJ) relaxations and vibrations, in the DFT code (15 atoms): 185 s on 8 vCPUs (AMD EPYC).", "single points in four functionals, with PBE0's charges and bond orders, in the DFT code (15 atoms): 138 s on 8 vCPUs (AMD EPYC).", "PBE0-D3(BJ) relaxations and vibrations, in the DFT code, 2 runs (1 to 14 atoms): 20 to 62 s each on 4 vCPUs (AMD EPYC).", "single points in four functionals, with PBE0's charges and bond orders, in the DFT code, 2 runs (1 to 14 atoms): 30 to 60 s each on 4 vCPUs (AMD EPYC).", "PBE0 single points without and with spin–orbit coupling, in the DFT code, 3 runs (1 to 15 atoms): 10 to 97 s each on 4 vCPUs (AMD EPYC).", "CCSD(T) in a triple-zeta basis, and MP2 in a quadruple-zeta one, in the DFT code, 2 runs (14 to 15 atoms): 299 to 330 s each on 16 vCPUs (AMD EPYC).", "CCSD(T) in a triple-zeta basis, and MP2 in a quadruple-zeta one, in the DFT code (1 atoms): 14 s on 4 vCPUs (AMD EPYC).", "PBE0-D3(BJ) single points of the two unrelaxed fragments, in the DFT code (14 atoms): 17 s on 4 vCPUs (AMD EPYC)."]}